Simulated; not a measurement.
{"series": "Loss of a proton from La(III) with 1 × catecholate, at a net charge of q", "what_changes": "the net charge q, by protons", "about": "These values are gathered from the members' own records, and the series may have further members that aren't given here. A pair of members is compared in the methods that have both. The methods disagree on it if two put it in opposite orders, each by more than any stated margin, and it's otherwise too close to tell if one is within that margin. Signs are counted likewise. A percentage is null where the mean size is within the margin. Agreement between methods doesn't show that they're right.", "quantities": [{"quantity": "pKa, with 12 outer waters", "methods_and_checks": ["Single points in def2-TZVPD and SMD water, with any CCSD(T) in a local approximation (DLPNO) and near its basis limit, on B3LYP-D4's structures and vibrations of the lowest forms that a learned potential proposed, at 25 °C. Any CCSD(T) has ωB97M-V's outer waters. All methods share their arrangements, which scatter by about 6 kJ/mol a solute, so small differences between members may be chance. Against 183 pKa values of complexes and oxoacids that were measured, or follow from measured constants, ωB97M-V's values with 12 outer waters were 1.6 powers of ten off on average (26% of their mean size), with a mean error of −0.3. The other methods' average misses were: PBE0-D3(BJ) 2.2, r²SCAN-D4 2.6, CCSD(T) 2.1 (on 81). Between like-charged cases that differ only in the ion or the ligand, the 1548 changes were off by 55% of their measured mean size, and 90% of the 1221 of a power of ten or more had the right sign. Within one oxidation state, the 563 changes were off by 80% of their measured mean size, and 85% of the 362 of a power of ten or more had the right sign. The check of ωB97M-V, whose marks were 2 powers of ten, 50% and 85%, was missed. "], "members": [{"member": "q = +2", "note": "[La(C₆H₅O₂)(H₂O)₇]²⁺ ⇌ [La(C₆H₄O₂)(H₂O)₆]⁺ + H₂O + H⁺.", "ωB97M-V": 4.1, "PBE0-D3(BJ)": 2.3, "r²SCAN-D4": 1.1}, {"member": "q = +1", "note": "[La(C₆H₄O₂)(H₂O)₆]⁺ ⇌ [La(C₆H₄O₂)(OH)(H₂O)₄] + H₂O + H⁺.", "ωB97M-V": 12.3, "PBE0-D3(BJ)": 9.6, "r²SCAN-D4": 9.5}], "agreement": {"margin": 0.5, "all methods": {"on_each_member's_sign": {"agree": 2, "disagree": 0}, "on_each_pair's_order": {"agree": 1, "disagree": 0}}, "PBE0-D3(BJ) against ωB97M-V": {"on_each_member's_sign": {"agree": 2, "disagree": 0}, "on_each_pair's_order": {"agree": 1, "disagree": 0}, "mean_difference": -2.25, "mean_absolute_difference_as_percent_of_the_mean_size": 27.4, "mean_absolute_difference_in_changes_between_members_as_percent_of_their_mean_size": 11.0}, "r²SCAN-D4 against ωB97M-V": {"on_each_member's_sign": {"agree": 2, "disagree": 0}, "on_each_pair's_order": {"agree": 1, "disagree": 0}, "mean_difference": -2.9, "mean_absolute_difference_as_percent_of_the_mean_size": 35.4, "mean_absolute_difference_in_changes_between_members_as_percent_of_their_mean_size": 2.4}}}, {"quantity": "pKa, with no outer waters", "methods_and_checks": ["Single points in def2-TZVPD and SMD water, with any CCSD(T) in a local approximation (DLPNO) and near its basis limit, on B3LYP-D4's structures and vibrations of the lowest forms that a learned potential proposed, at 25 °C. Each species' form was chosen by ωB97M-V, allowing for outer waters, and so needn't be its lowest without them, or in another method. Against 184 pKa values of complexes and oxoacids that were measured, or follow from measured constants, ωB97M-V's values with no outer waters were 3.7 powers of ten off on average (61% of their mean size), with a mean error of −1.6. The other methods' average misses were: PBE0-D3(BJ) 3.7, r²SCAN-D4 3.6, LC-ωPBE-D3(BJ) 3.8, CCSD(T) 4.3 (on 98). Between like-charged cases that differ only in the ion or the ligand, the 1583 changes were off by 91% of their measured mean size, and 87% of the 1256 of a power of ten or more had the right sign. Within one oxidation state, the 564 changes were off by 118% of their measured mean size, and 85% of the 363 of a power of ten or more had the right sign. The check of ωB97M-V, whose marks were 2 powers of ten, 50% and 85%, was missed. "], "members": [{"member": "q = +2", "note": "[La(C₆H₅O₂)(H₂O)₈]²⁺ ⇌ [La(C₆H₄O₂)(H₂O)₇]⁺ + H₂O + H⁺.", "ωB97M-V": 5.0, "PBE0-D3(BJ)": 6.9, "r²SCAN-D4": 5.4, "LC-ωPBE-D3(BJ)": 7.2}, {"member": "q = +1", "note": "[La(C₆H₄O₂)(H₂O)₇]⁺ ⇌ [La(C₆H₄O₂)(OH)(H₂O)₄] + 2 H₂O + H⁺.", "ωB97M-V": 11.7, "PBE0-D3(BJ)": 13.4, "r²SCAN-D4": 13.6, "LC-ωPBE-D3(BJ)": 13.4}], "agreement": {"margin": 0.5, "all methods": {"on_each_member's_sign": {"agree": 2, "disagree": 0}, "on_each_pair's_order": {"agree": 1, "disagree": 0}}, "PBE0-D3(BJ) against ωB97M-V": {"on_each_member's_sign": {"agree": 2, "disagree": 0}, "on_each_pair's_order": {"agree": 1, "disagree": 0}, "mean_difference": 1.8, "mean_absolute_difference_as_percent_of_the_mean_size": 21.6, "mean_absolute_difference_in_changes_between_members_as_percent_of_their_mean_size": 3.0}, "r²SCAN-D4 against ωB97M-V": {"on_each_member's_sign": {"agree": 2, "disagree": 0}, "on_each_pair's_order": {"agree": 1, "disagree": 0}, "mean_difference": 1.15, "mean_absolute_difference_as_percent_of_the_mean_size": 13.8, "mean_absolute_difference_in_changes_between_members_as_percent_of_their_mean_size": 22.4}, "LC-ωPBE-D3(BJ) against ωB97M-V": {"on_each_member's_sign": {"agree": 2, "disagree": 0}, "on_each_pair's_order": {"agree": 1, "disagree": 0}, "mean_difference": 1.95, "mean_absolute_difference_as_percent_of_the_mean_size": 23.4, "mean_absolute_difference_in_changes_between_members_as_percent_of_their_mean_size": 7.5}}}]}